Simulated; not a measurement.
{"formula": "ZnSiF6", "space_group": "P-31c", "property": "pair of antisites", "of": {"defect": "Si and Zn on each other's sites", "charge": 0}, "method": {"name": "r²SCAN supercell, relaxed in a fixed cell", "program": "dft", "known_error": "It wasn't checked against measurement; in our tests larger cells changed it by up to 0.52 eV, and may change it by more where the two atoms aren't neighbours or leave their sites."}, "notes": ["Two nearby atoms of unlike elements, from among Si and Zn, were exchanged in a supercell of 112 atoms that repeats every 10.0 Å, and all atoms were relaxed in the fixed cell.", "Only the neutral defect was calculated, though in a crystal with a gap a charged one may cost less.", "The remaining notes are on the crystal's structure and ground state.", "The gap of a halide in r²SCAN is typically 25 to 35% too narrow, by our tests."], "caution": "The crystal's structure or ground state is in some doubt; see the notes after the results.", "structure": {"cell": {"a": 4.743, "c": 8.795}, "sites": [["Zn", "2c", "1/3", "2/3", 0.25], ["Si", "2b", 0, 0, 0], ["F", "12i", 0.0194, 0.3008, 0.1113]], "relaxed_in": "r²SCAN", "starting_structure": "a calculated one from the Alexandria database"}, "values": {"energy_to_exchange_two_nearby_atoms_eV": 3.91}, "ground_state": {"method": "r²SCAN", "program": "dft", "energy_above_hull_meV_per_atom": 13, "magnetic_order": "none"}, "notes_on_the_results": {"notes": ["The pair is Si–Zn (3.51 Å), whose exchange takes 3.91 eV.", "The mean distance to the atoms that were nearest to each site goes from 1.69 to 2.03 Å with Zn on Si's site (6 F, which end at 1.95 to 2.35 Å) and from 2.03 to 1.72 Å with Si on Zn's site (6 F, which end at 1.62 to 1.77 Å). The distances that shorten by 0.4 Å or more, to under 3.6 Å, are 1 F–Si from 2.03 to 1.62 Å, 3 F–F from 2.82 to 2.38 Å, 2 F–F from 3.14 to 2.49 Å, 1 F–F from 3.14 to 2.57 Å, 1 F–F from 4.04 to 3.34 Å and 2 F–F from 4.04 to 3.47 Å.", "The crystal's gap in r²SCAN is 6.76 eV, and the swap leaves 20.0 electrons in it, about 0.9 eV above the valence band (from 0.5 to 1.1 eV in this cell), and 2.0 electrons in it, about 1.6 eV above the valence band, and 2.0 electrons in it, about 2.2 eV above the valence band.", "A learned potential (PET-OMat) gave DFT its first guess, and found no other low minimum by pushing the atoms around this pair, leaving aside any in which it goes back.", "The remaining notes are on the crystal's structure and ground state.", "The crystal lies 13 meV per atom above another structure of this formula, one built by analogy with a form of ZnSnF₆, in space group R-3."]}, "run_times": {"this_property": ["The learned potential PET-OMat, relaxations of a supercell with an antisite pair (112 atoms, 1 defect position): 83 s on 16 vCPUs (Intel Xeon).", "r²SCAN relaxation in a fixed cell, 2 runs (112 atoms, 8 k-points): 52 s (6 steps) and 81 s (8 steps) on 16 vCPUs.", "r²SCAN single point, 4 runs: from 13 s (16 atoms, 189 k-points) to 73 s (112 atoms, 3×3×3 k-mesh) on 16 vCPUs (AMD EPYC), summing to 3.2 min.", "r²SCAN single point (16 atoms, 56 k-points): 11 s on 4 vCPUs (Intel Xeon).", "Together these used 1.8 vCPU-hours.", "Its runs, timed or not, include those on the perfect crystal."]}}